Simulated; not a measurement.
{"formula": "ScHf2Pd3", "space_group": "P4/mmm", "property": "plasma frequency and Fermi velocity", "method": {"name": "r²SCAN", "program": "The DFT code and BoltzTraP2 26.3.1", "known_error": "In our tests on 28 metals, its plasma frequencies missed the measured ones by 13% in the median and were mostly too high, most of all in the magnets Fe and FeSn, at 1.7 and 2.6 times the measured."}, "notes": ["BoltzTraP2 interpolated the bands from 1125 irreducible k-points. The sums over the Fermi surface are at 300 K, without spin–orbit coupling. The plasma frequency is Drude's, unscreened. All electrons are taken to have one mean free path λ, which isn't calculated. Correlations that make electrons heavier are left out."], "structure": {"cell": {"a": 3.302, "c": 10.009}, "sites": [["Sc", "1a", 0, 0, 0], ["Hf", "2g", 0, 0, 0.3325], ["Pd", "1d", 0.5, 0.5, 0.5], ["Pd", "2h", 0.5, 0.5, 0.177]], "relaxed_in": "r²SCAN", "starting_structure": "a calculated one from the Alexandria database"}, "values": {"plasma_frequency_eV": 5.4, "rms_fermi_velocity_1e5_m_per_s": 4.85, "resistivity_times_mean_free_path_1e-16_ohm_m2": 8.77, "lowest_plasma_frequency_eV": 4.09, "highest_plasma_frequency_eV": 5.95, "resistivity_times_mean_free_path_along_best_axis_1e-16_ohm_m2": 7.43, "resistivity_times_mean_free_path_along_worst_axis_1e-16_ohm_m2": 13.7}, "ground_state": {"method": "r²SCAN", "program": "dft", "energy_above_hull_meV_per_atom": 59, "magnetic_order": "none"}, "notes_on_the_results": {"notes": ["The plasma frequency is 5.95 eV in the ab plane and 4.09 along c, with a root mean square of 5.40. On their own k-mesh, these sums have 0.86 states per eV and atom at the Fermi level.", "The resistivity times λ is 7.43 × 10⁻¹⁶ Ω m² in the ab plane and 13.7 along c, with a harmonic mean of 8.77."]}, "run_times": {"this_property": ["r²SCAN single point with band energies, 5 runs (6 atoms, 392 k-points): from 14 s (bands at 84 k-points) to 29 s (bands at 320 k-points) on 4 vCPUs (AMD EPYC), summing to 1.9 min.", "r²SCAN single point with band energies, 2 runs (6 atoms, 392 k-points): 16 s (bands at 1,125 k-points) and 19 s (bands at 462 k-points) on 16 vCPUs.", "BoltzTraP2, band interpolation and Boltzmann transport, 4 runs (6 atoms, 6 bands): from 9 s (462 irreducible k-points) to 18 s (1,125 irreducible k-points) on 4 vCPUs (AMD EPYC), summing to 47 s.", "Together these used 20 vCPU-minutes."]}}